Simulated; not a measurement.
{"formula": "Mg2AuGaSe4", "space_group": "I-42m", "property": "surface energy and band edges", "of": {"face": "(0 0 1)", "termination": "half a plane of Mg, with 2 Se at 1.45 Å beneath it as cut"}, "method": {"name": "r²SCAN+rVV10 on a slab, with HSE06 for the band edges that are marked so", "program": "dft", "known_error": "In our tests on ten faces, ionisation energies were on average 0.4 eV off in HSE06 and 0.8 in r²SCAN, and up to 1.1 and 1.7 too low (MgO), and seven faces' affinities 0.3 and 0.4 eV off on average, and up to 0.9 and 1.2; the surface energy is untested."}, "notes": ["The band edges are the crystal's own, and leave out the face's states in the gap.", "The cut leaves half of one plane on each side, and a face that ends in a whole plane can have very different values.", "The cut breaks 11.3 Mg–Se (2.56 Å) bonds per nm², for the two new faces together.", "The slab is bare and stoichiometric. A learned potential (PET-OMat) chose its cut and starting positions, from which r²SCAN+rVV10 relaxed it, with its middle held. A reconstruction may have been missed.", "The values leave out spin–orbit coupling.", "The remaining notes are on the crystal's structure and ground state.", "The gap in r²SCAN+rVV10 is typically 20 to 30% too narrow, by our tests."], "caution": "Some of these results are doubtful; see the notes after them.", "values": {"surface_energy_J_per_m2": 0.6, "ionisation_energy_eV": 6.55, "electron_affinity_eV": 5.19, "ionisation_energy_hse06_eV": 6.93, "electron_affinity_hse06_eV": 5.03, "gap_at_face_eV": 1.18, "filled_surface_states_above_valence_top_eV": 0.18, "tensile_surface_stress_averaged_over_directions_N_per_m": 0.2, "outer_atoms_move_out_from_slab_middle_A": {"Mg": -2.2}}, "structure": {"cell": {"a": 5.939, "c": 11.346}, "sites": [["Mg", "4d", 0, 0.5, 0.25], ["Au", "2a", 0, 0, 0], ["Ga", "2b", 0, 0, 0.5], ["Se", "8i", 0.2343, 0.2343, 0.3778]], "relaxed_in": "r²SCAN+rVV10", "starting_structure": "a calculated one from the Alexandria database", "slab": {"atoms": 32, "thickness_A": 22.7, "surface_cell": {"a": 5.94, "b": 5.94, "gamma": 90.0}}}, "ground_state": {"method": "r²SCAN+rVV10", "program": "dft", "energy_above_hull_meV_per_atom": 77, "magnetic_order": "none"}, "notes_on_the_results": {"notes": ["Relaxing moves Mg atoms by up to 2.2 Å, so the values are of a face that has rearranged, and may no longer end as it was cut."]}, "run_times": {"this_property": ["The learned potential PET-OMat, first guess at the structure, which DFT may not use (8 atoms): 7 s on 4 vCPUs (AMD EPYC).", "The learned potential PET-OMat, screening and relaxations of candidate slabs, 3 runs (at most 128 atoms): from 67 s (1 face) to 7.0 min (13 faces) on 16 vCPUs (AMD EPYC), summing to 9.5 min.", "r²SCAN+rVV10 single point, 8 runs (cell with vacuum): from 13 s (40 atoms, 9 k-points) to 55 s (64 atoms, 8 k-points) on 16 vCPUs, summing to 3.3 min.", "r²SCAN+rVV10 single point, 7 runs: from 12 s (8 atoms, 54 k-points) to 70 s (24 atoms, 16 k-points, cell with vacuum) on 4 vCPUs (Intel Xeon), summing to 4.3 min.", "r²SCAN+rVV10 relaxation in a fixed cell, 8 runs (cell with vacuum): from 16 s (24 atoms, 9 k-points, 5 steps) to 3.2 min (64 atoms, 6 k-points, 11 steps) on 16 vCPUs (AMD EPYC), summing to 8.5 min.", "r²SCAN+rVV10 single point with band energies, 4 runs (cell with vacuum): from 44 s (40 atoms, 9 k-points, bands at 13 k-points) to 2.5 min (64 atoms, 6 k-points, bands at 17 k-points) on 16 vCPUs, summing to 5.6 min.", "r²SCAN+rVV10 single point with band energies, 2 runs (8 atoms, bands at 1 k-point): 11 s (75 k-points) and 11 s (32 k-points) on 4 vCPUs (Intel Xeon).", "HSE06 single point with band energies (8 atoms, 75 k-points, bands at 2 k-points): 14 s on 16 vCPUs (AMD EPYC).", "HSE06 single point (24 atoms, 9 k-points, cell with vacuum): 36 s on 16 vCPUs (AMD EPYC).", "Together these used 7.7 vCPU-hours.", "These runs were for 4 cuts of its faces together."]}}